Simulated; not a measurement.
{"formula": "Ca4PdCu", "space_group": "C2/c", "property": "orbital make-up of the electronic states", "method": {"name": "r²SCAN, with Löwdin's projections of the states", "program": "our DFT code", "known_error": "In our tests on 61 crystals, our DFT code and VASP agreed within 0.05 eV on a centre and 1 point on a share nine times in ten, but another choice of orbitals often changes a share by 10 to 60% of itself, and typically moves a centre by 0.1 eV, or by 0.3 for an early metal's d and 0.7 for a metal's p."}, "notes": ["Our DFT code projects the states on free atoms' orbitals, made orthogonal by Löwdin's method, and our own script averages over energy, so counts and shares are approximate.", "A shell's centre is the mean energy of the middle 80% of its filled states, over all its element's atoms, and its marks are the means around their 10% and 90% points. Its count includes its share of the bonds, so a formally empty shell has one too.", "Energies are from the Fermi level, and states are counted down to −12 eV. A shell may have gaps between its marks, so its centre is a mean and needn't be a level. Weight in a distant band can pull a mark far out, and the centre too.", "Densities of states are of both spins, and are converged to about 5%, except beside narrow peaks and in dips. Those at the Fermi level are averaged over about 0.1 eV, so beside a steep edge they take in its tail.", "The empty d shell of Ca is projected on for the shares, and not for the counts.", "The d shell of Ca is wide enough to take in part of the neighbours' states, so its weight at the Fermi level can be too high."], "caution": "Some of these results are doubtful; see the notes after them.", "structure": {"cell": {"a": 9.391, "b": 13.685, "c": 6.645, "beta": 125.03}, "sites": [["Ca", "8f", 0.1274, 0.178, 0.0993], ["Ca", "8f", 0.1994, 0.4404, 0.2613], ["Pd", "4e", 0, 0.0025, 0.25], ["Cu", "4e", 0, 0.6352, 0.25]], "relaxed_in": "r²SCAN", "starting_structure": "a calculated one from the Alexandria database"}, "values": {"filled_shells": {"Pd 4d": {"electrons_per_atom": 9.7, "centre_eV": -3.06, "lower_mark_eV": -3.4, "upper_mark_eV": -2.6}, "Cu 3d": {"electrons_per_atom": 9.9, "centre_eV": -2.88, "lower_mark_eV": -3.0, "upper_mark_eV": -2.8}}, "states_at_the_fermi_level_per_eV_per_atom": 0.55, "mean_states_per_eV_per_atom_in_ranges_from_the_fermi_level": {"−1.5 to 0 eV": 0.48, "−0.3 to 0 eV": 0.59, "0 to 0.3 eV": 0.64, "0 to 1.5 eV": 0.95}, "shares_at_the_fermi_level_percent": {"Ca 3d": 53, "Pd 4d": 3, "Cu 3d": 1, "the rest": 42}, "states_at_the_fermi_level_per_eV_per_atom_of_its_element": {"Ca 3d": 0.44, "Pd 4d": 0.099, "Cu 3d": 0.039}}, "ground_state": {"method": "r²SCAN", "program": "our DFT code", "energy_above_hull_meV_per_atom": 58, "magnetic_order": "none"}, "notes_on_the_results": {"notes": ["Within 1.5 eV of the Fermi level the density of states, per eV and atom and averaged over about 0.1 eV, is highest (1.23) at +1.35 eV. Within 1.5 eV of the Fermi level it is lowest (0.39) at −0.85 eV.", "The rest of the states lies in shells that aren't named, such as most elements' outer s, or in no orbital, as between the atoms. At the Fermi level it is so large that the named shells are a poor description. Most metals' empty p shells aren't projected on, so their neighbours' counts and shares take in part of that weight."]}, "run_times": {"this_property": ["Our DFT code, r²SCAN single point with density of states, 2 runs (12 atoms, 6×6×6 k-mesh, 11×11×11 k-mesh for the density of states): 63 to 82 s each on 16 vCPUs (AMD EPYC).", "Of these, the runs added for the analysis of the shells (methods run: r²SCAN) used 17 vCPU-minutes.", "Of these, the runs added for the analysis of the Fermi level (methods run: r²SCAN) used 22 vCPU-minutes.", "A calculation may also rest on runs that weren't added for it."]}}